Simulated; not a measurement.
{"formula": "Ca3Ni4Ge4", "space_group": "I-43m", "property": "orbital make-up of the electronic states", "method": {"name": "r²SCAN, with Löwdin's projections of the states", "program": "our DFT code", "known_error": "In our tests on 61 crystals, our DFT code and VASP agreed within 0.05 eV on a centre and 1 point on a share nine times in ten, but another choice of orbitals often changes a share by 10 to 60% of itself, and typically moves a centre by 0.1 eV, or by 0.3 for an early metal's d and 0.7 for a metal's p."}, "notes": ["Our DFT code projects the states on free atoms' orbitals, made orthogonal by Löwdin's method, and our own script averages over energy, so counts and shares are approximate.", "A shell's centre is the mean energy of the middle 80% of its filled states, over all its element's atoms, and its marks are the means around their 10% and 90% points. Its count includes its share of the bonds, so a formally empty shell has one too.", "Energies are from the Fermi level, and states are counted down to −12 eV, or −17 for Ge 4s and Ge 4p. A shell may have gaps between its marks, so its centre is a mean and needn't be a level. Weight in a distant band can pull a mark far out, and the centre too.", "Densities of states are of both spins, and are converged to about 5%, except beside narrow peaks and in dips. Those at the Fermi level are averaged over about 0.1 eV, so beside a steep edge they take in its tail.", "The rest of the states lies in shells that aren't named, such as most elements' outer s, or in no orbital, as between the atoms. Most metals' empty p shells aren't projected on, so their neighbours' counts and shares take in part of that weight.", "The empty d shell of Ca is projected on for the shares, and not for the counts.", "The d shell of Ca is wide enough to take in part of the neighbours' states, so its weight at the Fermi level can be too high."], "structure": {"cell": {"a": 7.291}, "sites": [["Ca", "6b", 0, 0.5, 0.5], ["Ni", "8c", 0.13, 0.13, 0.13], ["Ge", "8c", 0.3103, 0.3103, 0.3103]], "relaxed_in": "r²SCAN", "starting_structure": "a calculated one from the Alexandria database"}, "values": {"filled_shells": {"Ni 3d": {"electrons_per_atom": 8.9, "centre_eV": -2.22, "lower_mark_eV": -3.6, "upper_mark_eV": -1.0}, "Ge 4s": {"electrons_per_atom": 1.6, "centre_eV": -9.05, "lower_mark_eV": -10.3, "upper_mark_eV": -5.4}, "Ge 4p": {"electrons_per_atom": 3.5, "centre_eV": -3.06, "lower_mark_eV": -5.0, "upper_mark_eV": -0.7}}, "states_at_the_fermi_level_per_eV_per_atom": 0.69, "mean_states_per_eV_per_atom_in_ranges_from_the_fermi_level": {"−1.5 to 0 eV": 0.63, "−0.3 to 0 eV": 0.64, "0 to 0.3 eV": 0.54, "0 to 1.5 eV": 0.43}, "shares_at_the_fermi_level_percent": {"Ni 3d": 49, "Ge 4p": 30, "Ca 3d": 16, "Ge 4s": 1, "the rest": 4}, "states_at_the_fermi_level_per_eV_per_atom_of_its_element": {"Ca 3d": 0.41, "Ni 3d": 0.92, "Ge 4s": 0.024, "Ge 4p": 0.57}}, "ground_state": {"method": "r²SCAN", "program": "our DFT code", "energy_above_hull_meV_per_atom": 0, "magnetic_order": "none"}, "notes_on_the_results": {"notes": ["Within 1.5 eV of the Fermi level the density of states, per eV and atom and averaged over about 0.1 eV, is highest (1.13) at −1.45 eV. Within 1.5 eV of the Fermi level it is lowest (0.26) at +0.65 eV."]}, "run_times": {"this_property": ["Our DFT code, r²SCAN single point with density of states, 2 runs (11 atoms, 7×7×7 k-mesh, 13×13×13 k-mesh for the density of states): 19 to 22 s each on 16 vCPUs (AMD EPYC).", "Of these, the runs added for the analysis of the shells (methods run: r²SCAN) used 5.1 vCPU-minutes.", "Of these, the runs added for the analysis of the Fermi level (methods run: r²SCAN) used 5.9 vCPU-minutes.", "A calculation may also rest on runs that weren't added for it."]}}